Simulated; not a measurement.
{"formula": "FeRu2Rh9", "space_group": "P4/mmm", "property": "relaxed structure and formation energy", "method": {"name": "r²SCAN", "program": "dft", "known_error": "On magnetic metals in our tests, it missed measured formation enthalpies by 0.08 eV per atom and volumes by 2% on average. Its competing phases and elements may have used any of our builds. Put on one zero, their energies agreed within 0.13 meV per atom in nine of ten, but about one magnetic run in fifty ended in another state."}, "notes": ["A learned potential took the relaxation's first steps, and DFT finished it. No distortion of lower symmetry was looked for, except any that an order of spins or orbitals brings, so the crystal may be unstable against one.", "The hull is built from a list of measured and predicted phases of these elements, in the same method. Most of those were relaxed by a learned potential and then loosely by DFT, which in a few left the potential's cell as it was.", "In our tests the cohesive energies of 22 transition metals missed by 0.4 eV per atom on average, and a compound carries its elements' errors in proportion.", "The states at the Fermi level are averaged over about 0.1 eV.", "A label such as Rh1 counts that element's sites, in the structure's order.", "The formation energy is relative to ferromagnetic bcc Fe, hcp Ru and fcc Rh.", "Our list of phases has no other structure of this formula, so none was compared.", "r²SCAN puts the magnetic metals Cr, Fe and Co too low in energy beside many of their compounds, so one that has been made can seem unstable, most of all where that element is among its competing phases. In our tests, the formation energies of CoSb, Co₂P, Zr₂Co, HfCo₂, FeGe, FeSi and Cr₃Si lay about 0.1 to 0.2 eV per atom above measured ones, but those of Pt's alloys with Cr or Fe (CrPt₃, FePt, FePt₃ and Fe₃Pt) lay about as far below.", "r²SCAN can give a metal moments that are too large, or that the real one lacks, and can choose the wrong order."], "values": {"formation_energy_eV_per_atom": -0.013, "energy_above_hull_meV_per_atom": 33, "cohesive_energy_eV_per_atom": 5.53, "band_gap_eV": 0.0, "states_at_fermi_level_per_eV_per_atom": 0.98, "unenhanced_sommerfeld_coefficient_mJ_per_K2_per_mol_of_atoms": 2.31, "density_g_per_cm3": 12.05, "volume_Å3_per_atom": 13.6, "magnetic_order": "antiferromagnetic", "kind_of_order_is_decided_in_this_method": true, "net_moment_μB_per_formula_unit": 0.0, "dimensions_of_bonding": 3, "is_polar": false, "nearest_neighbours_Å": {"Ru–Rh": 2.65, "Rh–Rh": 2.67, "Fe–Rh": 2.68}, "neighbours": {"Fe": "12 Rh (4 at 2.68 and 8 at 2.69 Å) [cuboctahedron]", "Ru": "12 Rh (4 at 2.65, 4 at 2.68 and 4 at 2.71 Å) [cuboctahedron]", "Rh1": "4 Fe at 2.68 Å and 8 Rh at 2.69 Å [cuboctahedron]", "Rh2": "8 Rh (4 at 2.67 and 4 at 2.68 Å) and 4 Ru at 2.71 Å [cuboctahedron]", "Rh3": "8 Rh (4 at 2.67 and 4 at 2.69 Å) and 4 Ru at 2.68 Å [cuboctahedron]", "Rh4": "2 Ru at 2.65 Å, 8 Rh (4 at 2.68 and 4 at 2.69 Å) and 2 Fe at 2.69 Å [cuboctahedron]"}, "shortest_distances_of_other_pairs_Å": {"Fe–Ru": 3.77, "Fe–Fe": 3.78, "Ru–Ru": 3.78}, "lowest_mixture_of_other_formulas": [{"formula": "FeRh7", "space_group": "Fm-3m", "share_of_atoms": 0.667, "formation_energy_eV_per_atom": -0.065, "structure_is_from": "Alexandria"}, {"formula": "RuRh", "space_group": "P-3m1", "share_of_atoms": 0.333, "formation_energy_eV_per_atom": -0.008, "structure_is_from": "Alexandria"}], "energy_above_that_mixture_meV_per_atom": 33}, "structure": {"cell": {"a": 3.784, "c": 11.403}, "sites": [["Fe", "1a", 0, 0, 0], ["Ru", "2g", 0, 0, 0.3303], ["Rh", "1c", 0.5, 0.5, 0], ["Rh", "2e", 0, 0.5, 0.5], ["Rh", "2h", 0.5, 0.5, 0.3346], ["Rh", "4i", 0, 0.5, 0.1675]], "relaxed_in": "r²SCAN", "before_relaxation": {"source": "a calculated one from the Alexandria database", "space_group": "P4/mmm", "cell": {"a": 3.826, "c": 11.476}, "sites": [["Fe", "1a", 0, 0, 0], ["Ru", "2g", 0, 0, 0.3304], ["Rh", "1c", 0.5, 0.5, 0], ["Rh", "2e", 0, 0.5, 0.5], ["Rh", "2h", 0.5, 0.5, 0.3343], ["Rh", "4i", 0, 0.5, 0.166]]}}, "run_times": {"relaxation_and_ground_state": ["The learned potential PET-OMat, first guess at the structure, which DFT may not use (12 atoms): 10 s on 4 vCPUs (AMD EPYC).", "r²SCAN single point (12 atoms, 50 k-points, spin-polarised): 39 s on 4 vCPUs (Intel Xeon).", "r²SCAN relaxation, 3 runs (spin-polarised): from 21 s (12 atoms, 256 k-points, 5 steps) to 90 s (24 atoms, 120 k-points, 4 steps) on 16 vCPUs (Intel Xeon), summing to 2.5 min.", "r²SCAN single point, 6 runs (12 atoms, light settings): from 12 s (243 k-points) to 27 s (256 k-points, spin-polarised) on 4 vCPUs (Intel Xeon), summing to 2.1 min.", "r²SCAN single point, 8 runs (spin-polarised): from 18 s (24 atoms, 98 k-points, light settings) to 2.2 min (24 atoms, 270 k-points) on 16 vCPUs (Intel Xeon), summing to 5.0 min.", "r²SCAN single point with band energies (24 atoms, 270 k-points, bands at 120 k-points, spin-polarised): 2.2 min on 16 vCPUs (AMD EPYC).", "Together these used 2.8 vCPU-hours."]}}